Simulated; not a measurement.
{"formula": "Fe4Ni3", "space_group": "I4/mmm", "property": "Bader charges", "method": {"name": "r²SCAN, with Bader's analysis of the density", "program": "our DFT code", "known_error": "In our tests on over 100 crystals, our DFT code's and VASP's mean charges of an element differed by 0.01 e in the median, and by about 0.3 e at most, in perchlorates, where our DFT code's match a calculation with all the electrons."}, "notes": ["Sites are numbered by element in the order of the structure's list, and are given only where an element's atoms differ by 0.05 e or more.", "A Bader charge is not an oxidation state: in a salt it's usually smaller, and in an alloy it also counts how the atoms share the space.", "Our own script averages the atoms' charges, and gives any maximum of the density on a bond between two like atoms of a non-metal or metalloid to those atoms.", "Electrons between the atoms, as in an electride, count as an atom's unless the density has a maximum there.", "The remaining notes are on the crystal's structure and ground state.", "r²SCAN puts the magnetic metals Cr, Fe and Co too low in energy beside many of their compounds, so one that has been made can seem unstable, most of all where that element is among its competing phases.", "r²SCAN can give a metal moments that are too large, or that the real one lacks, and can choose the wrong order."], "caution": "The crystal's structure or ground state is in some doubt; see the notes after the results.", "structure": {"cell": {"a": 2.84, "c": 19.83}, "sites": [["Fe", "4e", 0, 0, 0.1469], ["Fe", "4e", 0, 0, 0.4277], ["Ni", "2a", 0, 0, 0], ["Ni", "4e", 0, 0, 0.2865]], "relaxed_in": "r²SCAN", "starting_structure": "a calculated one from the Alexandria database"}, "values": {"mean_charges_e": {"Fe": 0.22, "Ni": -0.29}, "charges_of_unlike_sites_e": {"Ni1": -0.4, "Ni2": -0.24}, "mean_basin_volumes_Å3": {"Fe": 11.2, "Ni": 11.8}}, "ground_state": {"method": "r²SCAN", "program": "our DFT code", "energy_above_hull_meV_per_atom": 73, "magnetic_order": "ferromagnetic"}, "notes_on_the_results": {"notes": ["The remaining notes are on the crystal's structure and ground state.", "Another structure of this formula, one from Alexandria in space group P-1, lies 43 meV per atom below the crystal."]}, "run_times": {"this_property": ["Our DFT code, r²SCAN single point with Bader charges (7 atoms, 1,152 k-points, spin-polarised): 85 s on 4 vCPUs (AMD EPYC)."]}}